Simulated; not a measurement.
{"formula": "Cs3KAu2As2", "space_group": "Pm", "property": "electric field gradients and quadrupole couplings", "method": {"name": "r²SCAN+rVV10", "program": "dft", "known_error": "These runs use's own PAW data, which differ from the ground state's."}, "notes": ["The gradients are for atoms at rest. Vzz is the tensor's principal value of largest size. A coupling is the size of eQVzz/h, for the isotope's tabulated quadrupole moment Q (Stone, IAEA, INDC(NDS)-0833, 2021). A site's number counts its element's sites in the structure's order.", "Spin–orbit coupling is left out, which can move the gradients at and beside Au. In our tests it moved some heavy elements' by next to nothing, and Bi's in Bi₂Se₃ by over half."], "caution": "The crystal's structure or ground state is in some doubt; see the notes after the results.", "values": {"sites": {"Cs1": {"Vzz_1e21_V_per_m2": -8.61, "asymmetry": 0.6, "isotope": "133Cs", "quadrupole_coupling_size_MHz": 0.714, "highest_NQR_line_MHz": 0.147}, "Cs2": {"Vzz_1e21_V_per_m2": -4.9, "asymmetry": 0.09, "isotope": "133Cs", "quadrupole_coupling_size_MHz": 0.407, "highest_NQR_line_MHz": 0.087}, "Cs3": {"Vzz_1e21_V_per_m2": -7.26, "asymmetry": 0.56, "isotope": "133Cs", "quadrupole_coupling_size_MHz": 0.602, "highest_NQR_line_MHz": 0.125}, "K": {"Vzz_1e21_V_per_m2": -0.42, "asymmetry": 0.21, "isotope": "39K", "quadrupole_coupling_size_MHz": 0.612, "highest_NQR_line_MHz": 0.308}, "Au": {"Vzz_1e21_V_per_m2": -53.6, "asymmetry": 0.01, "Vzz_axis": "towards a neighbouring As", "isotope": "197Au", "quadrupole_coupling_size_MHz": 709, "highest_NQR_line_MHz": 355}, "As1": {"Vzz_1e21_V_per_m2": -12.4, "asymmetry": 0.23, "isotope": "75As", "quadrupole_coupling_size_MHz": 93.2, "highest_NQR_line_MHz": 47.0}, "As2": {"Vzz_1e21_V_per_m2": -7.06, "asymmetry": 0.15, "isotope": "75As", "quadrupole_coupling_size_MHz": 53.1, "highest_NQR_line_MHz": 26.7}}}, "structure": {"cell": {"a": 6.416, "b": 6.513, "c": 6.89, "beta": 108.83}, "sites": [["Cs", "1a", 0, 0, 0], ["Cs", "1a", 0.3582, 0, 0.6701], ["Cs", "1b", 0.082, 0.5, 0.3337], ["K", "1b", 0.732, 0.5, 0.6516], ["Au", "2c", 0.5403, 0.2486, 0.1758], ["As", "1a", 0.7748, 0, 0.4285], ["As", "1b", 0.3318, 0.5, 0.9102]], "relaxed_in": "r²SCAN+rVV10", "starting_structure": "a calculated one from the Open Quantum Materials Database"}, "ground_state": {"method": "r²SCAN+rVV10", "program": "dft", "energy_above_hull_meV_per_atom": 14, "magnetic_order": "none"}, "notes_on_the_results": {"notes": ["Among the atoms of Au, Vzz lies along 2 different directions.", "By Löwdin's projections in the DFT code, Au's d orbitals hold 9.68 electrons, and dxy + dx²−y² − (dxz + dyz)/2 − dz² is +0.17, with z along the axis of Vzz. These counts move charge from anions to cations, so they compare only between sites with like neighbours, and to about 0.03 electron. A positive imbalance makes Vzz more positive, but uneven p orbitals, which aren't counted, often outweigh it.", "The gradient at Au is less sure than the known error says. Those of linear gold(I) were 11 to 38% too small, and those of square-planar gold(III) up to 1.9 mm/s off, most of all where the measured one is near zero.", "The remaining notes are on the crystal's structure and ground state.", "At its size, the gap in r²SCAN+rVV10 is typically 20 to 40% too narrow, by our tests, and can be under half the real one."]}, "run_times": {"this_property": ["r²SCAN+rVV10 single point with electric field gradients (8 atoms, 150 k-points): 3.1 min on 4 vCPUs (Intel Xeon).", "r²SCAN+rVV10 single point (8 atoms, 150 k-points): 29 s on 4 vCPUs (AMD EPYC).", "Together these used 14 vCPU-minutes."]}}